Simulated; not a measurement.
{"formula": "C28H24CoN18", "space_group": "P-1", "property": "orbital make-up of the electronic states", "method": {"name": "r²SCAN+rVV10, with Löwdin's projections of the states", "program": "our DFT code", "known_error": "In our tests on 61 crystals, our DFT code and VASP agreed within 0.05 eV on a centre and 1 point on a share nine times in ten, but another choice of orbitals often changes a share by 10 to 60% of itself, and typically moves a centre by 0.1 eV, or by 0.3 for an early metal's d and 0.7 for a metal's p."}, "notes": ["Our DFT code projects the states on free atoms' orbitals, made orthogonal by Löwdin's method, and our own script averages over energy, so counts and shares are approximate.", "A shell's centre is the mean energy of the middle 80% of its filled states, over all its element's atoms, and its marks are the means around their 10% and 90% points. Its count includes its share of the bonds, so a formally empty shell has one too.", "Energies are from the valence-band top, and states are counted down to −12 eV. A shell may have gaps between its marks, so its centre is a mean and needn't be a level. Weight in a distant band can pull a mark far out, and the centre too.", "The shares of the highest filled and the lowest empty state are means over any states that are degenerate with them. Those within 0.3 eV can differ, since a flatter band nearby can outweigh that state.", "The rest of the states lies in shells that aren't named, such as most elements' outer s, or in no orbital, as between the atoms. Most metals' empty p shells aren't projected on, so their neighbours' counts and shares take in part of that weight.", "The remaining notes are on the crystal's structure and ground state.", "Without a U, the gap in r²SCAN+rVV10 of a compound with moments on an open d shell can be several times too narrow.", "r²SCAN+rVV10 can choose the wrong magnetic order, or give one to a crystal that really has none."], "caution": "Some of these results are doubtful; see the notes after them.", "values": {"filled_shells": {"Co 3d": {"electrons_per_atom": 7.2, "centre_eV": -1.79, "lower_mark_eV": -5.1, "upper_mark_eV": 0.0}, "C 2p": {"electrons_per_atom": 2.6, "centre_eV": -5.79, "lower_mark_eV": -10.3, "upper_mark_eV": -2.0}, "N 2p": {"electrons_per_atom": 3.4, "centre_eV": -4.92, "lower_mark_eV": -10.2, "upper_mark_eV": -1.8}, "H 1s": {"electrons_per_atom": 0.7, "centre_eV": -6.95, "lower_mark_eV": -10.8, "upper_mark_eV": -4.0}}, "shares_within_0.3_eV_of_the_valence_band_top_percent": {"Co 3d": 88, "N 2p": 6, "C 2p": 4, "the rest": 1}, "shares_within_0.3_eV_of_the_conduction_band_bottom_percent": {"Co 3d": 87, "C 2p": 8, "N 2p": 4, "the rest": 1}, "shares_of_the_highest_filled_state_percent": {"Co 3d": 86, "N 2p": 8, "C 2p": 4, "the rest": 1}, "shares_of_the_lowest_empty_state_percent": {"Co 3d": 87, "C 2p": 8, "N 2p": 4, "the rest": 1}, "other_spins_edge_below_the_valence_band_top_eV": 0.45, "other_spins_edge_above_the_conduction_band_bottom_eV": 1.53, "top_and_bottom_have_opposite_spins": false}, "structure": {"cell": {"a": 8.157, "b": 9.213, "c": 9.44, "alpha": 93.86, "beta": 94.48, "gamma": 98.01}, "sites": [["Co", "1a", 0, 0, 0], ["C", "2i", 0.0797, 0.9966, 0.334], ["C", "2i", 0.1631, 0.342, 0.0188], ["C", "2i", 0.1441, 0.3984, 0.4108], ["C", "2i", 0.1879, 0.3526, 0.544], ["C", "2i", 0.2047, 0.5392, 0.3774], ["C", "2i", 0.23, 0.8705, 0.2199], ["C", "2i", 0.2313, 0.7976, 0.8465], ["C", "2i", 0.2896, 0.4496, 0.6435], ["C", "2i", 0.31, 0.6362, 0.4753], ["C", "2i", 0.3364, 0.0215, 0.8545], ["C", "2i", 0.3405, 0.5602, 0.0513], ["C", "2i", 0.351, 0.5914, 0.6108], ["C", "2i", 0.3854, 0.7833, 0.4296], ["C", "2i", 0.4588, 0.692, 0.7243], ["N", "2i", 0.1122, 0.218, 0.0271], ["N", "2i", 0.113, 0.9554, 0.1997], ["N", "2i", 0.1688, 0.9418, 0.4346], ["N", "2i", 0.2018, 0.48, 0.0029], ["N", "2i", 0.2044, 0.9309, 0.8937], ["N", "2i", 0.2639, 0.8614, 0.359], ["N", "2i", 0.3727, 0.809, 0.7828], ["N", "2i", 0.4414, 0.9517, 0.7867], ["N", "2i", 0.4571, 0.6476, 0.0888], ["H", "2i", 0.0137, 0.9358, 0.6414], ["H", "2i", 0.0637, 0.3245, 0.3323], ["H", "2i", 0.1423, 0.2424, 0.5707], ["H", "2i", 0.1546, 0.6947, 0.8588], ["H", "2i", 0.1689, 0.5743, 0.2735], ["H", "2i", 0.2936, 0.8175, 0.1399], ["H", "2i", 0.3242, 0.4153, 0.748], ["H", "2i", 0.3563, 0.1393, 0.8774], ["H", "2i", 0.448, 0.8566, 0.5187], ["H", "2i", 0.4287, 0.2517, 0.3142], ["H", "2i", 0.4757, 0.7664, 0.3527], ["H", "2i", 0.4961, 0.6294, 0.8123]], "relaxed_in": "r²SCAN+rVV10", "starting_structure": "a measured one from the Crystallography Open Database"}, "ground_state": {"method": "r²SCAN+rVV10", "program": "our DFT code", "energy_above_hull_meV_per_atom": 241, "magnetic_order": "ferromagnetic", "kind_of_order_is_decided_in_this_method": false}, "notes_on_the_results": {"notes": ["What a shell has below the lowest energy that is counted, as in the 2s bands of N, O and F, is left out, so its count can be short. That limit may run through a band here, so the marks and centres of C 2p, N 2p and H 1s may depend on it.", "The remaining notes are on the crystal's structure and ground state.", "The magnetic order is undecided, since the lowest states are too close to rank with confidence. The spins lie 8.2 Å or more apart and hardly couple, so they would be paramagnetic at all but the lowest temperatures."]}, "run_times": {"this_property": ["Our DFT code, r²SCAN+rVV10 single point with density of states (71 atoms, 3×3×3 k-mesh, 252-point k-mesh for the density of states, spin-polarised): 18 min on 16 vCPUs (AMD EPYC)."]}}